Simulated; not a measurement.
{"title": "First ligand exchange, on hydroxylated monoclinic HfO₂(-111), with 2.3 terminal OH and 2.3 bridging OH per nm²: InCl₃ monomer binds at O–H and loses Cl as HCl", "sort": "first ligand exchange", "process": "Steps of this sort occur in a precursor's half-cycle of atomic layer deposition. These molecules and this surface are one of many combinations that were calculated for comparison, and need not be a working process.", "equation": "O–H* + InCl₃ → O–InCl₂* + HCl", "notation": "A star marks what is bound to the surface. InCl₃ arrives as a monomer. Such compounds can form dimers or chains, and the energies leave out what it takes to part those.", "surface": "hydroxylated monoclinic HfO₂(-111), with 2.3 terminal OH and 2.3 bridging OH per nm²", "molecules": ["InCl₃, indium trichloride", "HCl, hydrogen chloride"], "series": [{"series": "on several surfaces: InCl₃ monomer binds at X–H and loses Cl as HCl", "what_changes": "the surface", "here": "hydroxylated monoclinic HfO₂(-111), with 2.3 terminal OH and 2.3 bridging OH per nm²"}, {"series": "on hydroxylated monoclinic HfO₂(-111), with 2.3 terminal OH and 2.3 bridging OH per nm²: MCl₃ binds at O–H and loses Cl as HCl", "what_changes": "the central atom M", "here": "In (monomer)"}, {"series": "on hydroxylated monoclinic HfO₂(-111), with 2.3 terminal OH and 2.3 bridging OH per nm²: InL₃ binds at O–H and loses L as HL", "what_changes": "the ligand L", "here": "Cl (monomer)"}], "method": {"slab": "The slab was cut from the bulk crystal, with 3 trilayers, of which the lowest is held. Water was split on it, at places that were sought with the learned potential PET-MAD and ranked in r²SCAN+rVV10. Its back has the same ending, which is held too. The cell has r²SCAN+rVV10's own lattice constants. A terminal OH can lean over to bridge two Hf at almost no change of energy, so an adsorbate can move it. On the like face of ZrO₂ every OH is bridging. For this record DFT relaxed all but the 45 held atoms of the slab's 126 (Hf₃₆H₁₂O₇₈), in a periodic cell of 11.87 by 12.09 Å at 114° (1.31 nm²) that is 27.5 Å high. Any DFT that went into making the slab beforehand, as for its lattice constants, was done in our DFT code, another plane-wave PAW code.", "dft": "Plane-wave PAW DFT in VASP 6.6.1, with a cutoff of 500 eV, the Γ point alone, Gaussian smearing of 0.01 eV and a dipole correction. Each gas is one molecule in a box, at the same cutoff. The PAW datasets are VASP's Cl_h, H_GW, Hf_sv_GW, In_d and O_GW_new, whose projectors are applied in real space on slabs. Structures were converged on r²SCAN+rVV10's own forces, to 0.03 eV/Å unless a doubt says otherwise, by our optimiser, in which a learned potential only chooses the next point. Each energy is then a single point from a fresh start, with its total moment held at a whole number. Where a closed shell on a slab had orbitals that polarise easily, or a narrow gap, a start with opposed moments was tried too, and a triplet if that won, if the gap was narrow or, in r²SCAN+rVV10, if one atom had filled and empty levels close together. A molecule with a small gap was tried at other total moments. Other methods began from r²SCAN+rVV10's moments, and on a slab kept an open shell's total. The lowest state is given, and that search can miss a lower one. The values in HSE06-D3(BJ), rev-vdW-DF2 and RPBE are such single points on r²SCAN+rVV10's structures, and not those methods' own minima or saddles. RPBE has no dispersion term, so can put a state that dispersion binds, as it does a large adsorbed molecule, far too high. Short launches in RPBE start each run, seed its spins, and print the charges of r²SCAN+rVV10's orbitals, which they then hold still. Their energies and forces, of which VASP can warn, aren't used.", "search": "Paths were searched with the potential PET-MAD (PET-MAD-S 1.6, learned from r²SCAN without spin), with D3(BJ) added. From 26 choices of reacting atoms it relaxed 214 poses with the bonds half made, tried to climb from 33 of them to saddles, and drove the bonds from 20 other starts, and found 30 paths, repeats included. The choices were of these sorts: at an OH bonded to one Hf, with that group's own hydrogen; at an OH bonded to two Hf, with that group's own hydrogen; at an OH bonded to two Hf, with the proton of a neighbour, an OH bonded to one Hf; at an OH bonded to one Hf, with the proton of a neighbour, an OH bonded to two Hf; at an O atom bonded to three Hf, with the proton of a neighbour, an OH bonded to two Hf; at an O atom bonded to three Hf, with the proton of a neighbour, an OH bonded to one Hf; at an OH bonded to one Hf, with that group's own hydrogen, from a start that also touches an O atom bonded to three Hf; at an OH bonded to two Hf, with that group's own hydrogen, from a start that also touches an OH bonded to one Hf; and 2 more. A second learned potential made 173 further searches for saddles and relaxed 200 poses of the adsorbed gas. 6 of the lowest paths were then tried in DFT. The record gives one that runs downhill from the gas if there is one, and otherwise the lowest, preferring those without side reactions. A lower path, or another reaction altogether, may exist. Any barrier between the gas and the path's start wasn't searched for in DFT.", "zero_point_terms": "They are harmonic, from the vibrations of 10 atoms at and around the reacting bonds, with all the others held. Each is for r²SCAN+rVV10's own states, and needn't suit a method whose value is between others. DFT's are from central differences of 0.03 Å, which soften the turning of an X–H, so that a free H₂'s or HF's reads up to about 200i cm⁻¹. "}, "known_errors": ["This sort of step missed our check against measurements. Against 4 measured apparent activation energies, of silanes with silica's OH and of water with Al–CH₃, with zero-point terms added, r²SCAN+rVV10 was off by 0.27 eV on average (31% of their mean size), and too low in 2. On the same structures the error was 0.26 eV (30%) in HSE06-D3(BJ), 0.28 eV (33%) in rev-vdW-DF2, 0.48 eV (56%) in RPBE. Of 5 differences over 0.3 eV between those cases, r²SCAN+rVV10 had the right sign in 3, and was off by 0.45 eV (55%) on average. One reference was measured in supercritical CO₂, and one is our slope through two measured rates. No barrier of a metal precursor, or on a nitride, was checked. As a rough test of energies, one molecule's ligand exchanges in r²SCAN+rVV10 released this share of a whole cycle's measured heat, which includes the film's condensation: 72% for Al₂O₃. These checks, and any counts of repeated searches, are from calculations in our DFT code, another code. On our DFT code's structures for 81 cases, VASP's barriers and energies differed from that code's by a mean 0.016 eV in r²SCAN+rVV10 (1.4% of their mean size), by 0.009 eV or less in HSE06-D3(BJ) and RPBE (under 1%), and by 0.031 eV in rev-vdW-DF2 (3%). In the 38 quickest of 64 cases that were repeated whole, r²SCAN+rVV10's values differed by a median 0.013 eV (1%). But three of those searches ended with another path or site, and had values up to fourfold, or 1.5 eV, apart.", "In 97 random steps of this kind, searched with one potential, a second search with twice the tries found a path more than 0.1 eV lower, or one with no barrier, in 16, where barriers averaged 0.9 eV. Three slower ones hadn't ended, and neither search can find a mechanism that wasn't among its routes.", "In our DFT code, a finer k-mesh moved barriers and reaction energies by under 0.01 eV on average (under 1%), and by 0.17 eV at most.", "Energies are electronic ones, extrapolated to no smearing, with no zero-point, thermal or entropy terms and no spin–orbit coupling. They hold for this slab and coverage, and the slab's size wasn't varied for this case."], "reacting_bonds": {"site_and_mechanism": "at an OH bonded to one Hf, with that group's own hydrogen, from a start that also touches an O atom bonded to three Hf", "bonds_to_form": ["H124–Cl128", "In127–O121"], "bonds_to_break": ["O121–H124"], "pairs_that_the_search_drew_together": ["In127–O109"], "bonds_free_to_break_or_stay": ["In127–Cl128"]}, "outcome": "No saddle was found. The path rose to a shallow minimum 1.78 eV above its start. So as far as it was followed, the step needs only the rise to the products apart. The rest of the way to the gas wasn't calculated.", "values": [{"quantity": "rise with no saddle", "definition": "The energy of the products apart less that of the adsorbed complex. r²SCAN+rVV10 found no saddle on the way. The other methods didn't test for one.", "eV": {"r²SCAN+rVV10": 2.23, "HSE06-D3(BJ)": 2.17, "rev-vdW-DF2": 1.92, "RPBE": 1.41}, "agreement": "The slab's 3 methods with dispersion span 0.31 eV, or 14% of r²SCAN+rVV10's value.", "zero_point_term_to_add_eV": {"r²SCAN+rVV10": -0.14}}, {"quantity": "adsorption energy", "definition": "The energy of the adsorbed complex less that of the reactants apart. It's negative where the gas binds, before it reacts. Places near the reacting sites were searched, and DFT also began from the lowest pose of a separate search over the whole face.", "eV": {"r²SCAN+rVV10": -2.92, "HSE06-D3(BJ)": -2.95, "rev-vdW-DF2": -2.38, "RPBE": -0.85}, "agreement": "The slab's 3 methods with dispersion agree on the sign, and span 0.57 eV, or 20% of r²SCAN+rVV10's value. RPBE, without dispersion, has the same sign as r²SCAN+rVV10.", "zero_point_term_to_add_eV": {"r²SCAN+rVV10": 0.04}}, {"quantity": "reaction energy", "definition": "The energy of the products apart less that of the reactants apart. It's negative where the step releases energy. The surface after was relaxed from this path's end, and may not be in its lowest form.", "eV": {"r²SCAN+rVV10": -0.69, "HSE06-D3(BJ)": -0.78, "rev-vdW-DF2": -0.46, "RPBE": 0.56}, "agreement": "The slab's 3 methods with dispersion agree on the sign, and span 0.32 eV, or 46% of r²SCAN+rVV10's value. RPBE, without dispersion, has the opposite sign to r²SCAN+rVV10.", "zero_point_term_to_add_eV": {"r²SCAN+rVV10": -0.1}}, {"quantity": "reaction energy to the lowest product found", "definition": "The same equation's energy, to the lowest product of a separate search over sites and conformers, which a learned potential proposed and DFT relaxed. No path to that product was calculated. This case's series take this value. Its route or site, before it relaxed: at an OH bonded to two Hf, with that group's own hydrogen, from a start that also touches an OH bonded to one Hf. In it O116 is bonded to In127, Hf91 and Hf107; O122 is bonded to H125, In127 and Hf98; In127 is bonded to O116, O122, Cl130 and Cl128.", "eV": {"r²SCAN+rVV10": -0.99, "HSE06-D3(BJ)": -1.08, "rev-vdW-DF2": -0.76, "RPBE": -0.08}, "agreement": "The slab's 3 methods with dispersion agree on the sign, and span 0.32 eV, or 32% of r²SCAN+rVV10's value. RPBE, without dispersion, has the same sign as r²SCAN+rVV10."}, {"quantity": "reaction energy before anything leaves", "definition": "The energy of the path's end less that of the reactants apart.", "eV": {"r²SCAN+rVV10": -1.09, "HSE06-D3(BJ)": -1.13, "rev-vdW-DF2": -0.77, "RPBE": 0.52}, "agreement": "The slab's 3 methods with dispersion agree on the sign, and span 0.36 eV, or 33% of r²SCAN+rVV10's value. RPBE, without dispersion, has the opposite sign to r²SCAN+rVV10.", "zero_point_term_to_add_eV": {"r²SCAN+rVV10": -0.06}}, {"quantity": "desorption energy of what leaves", "definition": "The energy of the products apart less that of the path's end. It includes the surface's relaxation afterwards, and no barrier to it was searched for.", "eV": {"r²SCAN+rVV10": 0.4, "HSE06-D3(BJ)": 0.35, "rev-vdW-DF2": 0.31, "RPBE": 0.04}, "agreement": "The slab's 3 methods with dispersion agree on the sign, and span 0.09 eV, or 23% of r²SCAN+rVV10's value. RPBE, without dispersion, has the same sign as r²SCAN+rVV10.", "zero_point_term_to_add_eV": {"r²SCAN+rVV10": -0.04}}], "notes": ["HSE06-D3(BJ)'s exact exchange is on VASP's coarser grid (PRECFOCK = Fast). "], "states": {"about": "All of these are r²SCAN+rVV10's, unless a key names another method. An atom's number is its place in the cell, and a bonded neighbour is any atom within about 1.3 times the sum of the covalent radii, which at a saddle can be a mere contact. Energies count from the surface before the step, with any arriving gas far away. Stiff vibrations are the harmonic ones above 1300 cm⁻¹, of the atoms around the reacting bonds alone. A slab's gap and edges are those of the whole thin slab at its k-points, surface states and underside included, so they aren't the material's own. Where a molecule has no bound empty level, its LUMO is a state of its box. The dipole is the whole cell's, and is positive where its positive end is on top. Bader's charges are from VASP's smooth valence density, in basins that critic2 found, and in tests lay up to 0.23 e from those of our DFT code (about 6% of Si's, and 10% of H's). ", "in_order": [{"state": "the surface before the step", "is": "a minimum", "lengths_Å": {"O121–H124": 0.96}, "stiff_vibrations_per_cm": [3812], "bonded_neighbours_Å": {"O109": "Hf107 2.16, Hf100 2.16, Hf97 2.19", "O121": "H124 0.96, Hf97 2.04", "H124": "O121 0.96"}, "bader_charges_e": {"O109": -1.35, "O121": -1.29, "H124": 0.61}, "gap_eV": {"r²SCAN+rVV10": 4.84, "HSE06-D3(BJ)": 5.93}, "band_edges_from_the_vacuum_eV": {"r²SCAN+rVV10": {"highest_filled": -7.02, "lowest_empty": -2.18}, "HSE06-D3(BJ)": {"highest_filled": -7.75, "lowest_empty": -1.82}}, "dipole_e_Å": 0.01}, {"state": "the arriving gas", "is": "a molecule of InCl₃", "lengths_Å": {"In127–Cl128": 2.3}, "bonded_neighbours_Å": {"In127": "Cl128 2.30, Cl129 2.30, Cl130 2.30", "Cl128": "In127 2.30"}, "bader_charges_e": {"In127": 1.59, "Cl128": -0.53}, "homo_lumo_gap_eV": {"r²SCAN+rVV10": 4.8, "HSE06-D3(BJ)": 5.73}}, {"state": "the adsorbed complex", "is": "a minimum off the path, the lowest that was found with the gas whole, which may lie at another site", "energy_eV": -2.92, "lengths_Å": {"In127–Cl128": 2.35, "In127–O122": 2.12, "Cl130–Hf107": 2.63}, "stiff_vibrations_per_cm": [3802], "bonded_neighbours_Å": {"Hf107": "O83 2.03, O85 2.10, O109 2.10, O114 2.16, O96 2.17, O116 2.28, Cl130 2.63", "O122": "H125 0.96, Hf98 2.11, In127 2.12", "In127": "O122 2.12, O96 2.30, O116 2.59, Cl128 2.35, Cl129 2.47, Cl130 2.54", "Cl128": "In127 2.35", "Cl130": "In127 2.54, Hf107 2.63"}, "bader_charges_e": {"Hf107": 2.63, "O122": -1.31, "In127": 1.79, "Cl128": -0.6, "Cl130": -0.64, "sum over the atoms from the gas": -0.09}, "gap_eV": {"r²SCAN+rVV10": 4.71, "HSE06-D3(BJ)": 5.76}, "dipole_e_Å": -0.56, "other_bonds_since_the_reactants": "O96–In127, Hf102–Cl129, Hf107–Cl130, O116–In127 and O122–In127 formed"}, {"state": "the path's start", "is": "a minimum", "energy_eV": -2.87, "lengths_Å": {"H124–Cl128": 3.1, "In127–O121": 2.14, "O121–H124": 0.96, "In127–O109": 2.29, "In127–Cl128": 2.35}, "other_bonds_since_the_reactants": "Hf100–Cl130 and Hf107–Cl129 formed"}, {"state": "the path's end", "is": "a minimum", "energy_eV": -1.09, "lengths_Å": {"H124–Cl128": 1.29, "In127–O121": 2.0, "O121–H124": 3.94, "In127–O109": 2.17, "In127–Cl128": 2.86}, "stiff_vibrations_per_cm": [2881], "bonded_neighbours_Å": {"O109": "In127 2.17, Hf100 2.21, Hf107 2.22, Hf97 2.30", "O121": "In127 2.00, Hf97 2.02", "H124": "Cl128 1.29", "In127": "O121 2.00, O109 2.17, Cl130 2.36, Cl129 2.41, Cl128 2.86", "Cl128": "H124 1.29, In127 2.86"}, "bader_charges_e": {"O109": -1.37, "O121": -1.24, "H124": 0.35, "In127": 1.73, "Cl128": -0.29}, "gap_eV": {"r²SCAN+rVV10": 4.17, "HSE06-D3(BJ)": 5.18}, "dipole_e_Å": 0.36, "other_bonds_since_the_reactants": "Hf100–Cl130 and Hf107–Cl129 formed"}, {"state": "the surface after the step", "is": "a minimum", "lengths_Å": {"In127–O121": 2.0, "In127–O109": 2.14}, "bonded_neighbours_Å": {"O109": "In127 2.14, Hf100 2.20, Hf107 2.23, Hf97 2.31", "O121": "In127 2.00, Hf97 2.02", "In127": "O121 2.00, O109 2.14, Cl130 2.34, Cl129 2.38"}, "bader_charges_e": {"O109": -1.37, "O121": -1.23, "In127": 1.7}, "gap_eV": {"r²SCAN+rVV10": 3.88, "HSE06-D3(BJ)": 4.91}, "band_edges_from_the_vacuum_eV": {"r²SCAN+rVV10": {"highest_filled": -7.0, "lowest_empty": -3.11}, "HSE06-D3(BJ)": {"highest_filled": -7.73, "lowest_empty": -2.82}}, "dipole_e_Å": 0.02, "other_bonds_since_the_reactants": "Hf100–Cl130 and Hf107–Cl129 formed"}, {"state": "the leaving gas", "is": "a molecule of HCl", "lengths_Å": {"H124–Cl128": 1.28}, "stiff_vibrations_per_cm": [2980], "bonded_neighbours_Å": {"H124": "Cl128 1.28", "Cl128": "H124 1.28"}, "bader_charges_e": {"H124": 0.3, "Cl128": -0.3}, "homo_lumo_gap_eV": {"r²SCAN+rVV10": 7.79, "HSE06-D3(BJ)": 8.31}}]}, "structures": {"about": "Positions in Å of the reacting groups and the atoms that hold them, with the vacuum along +z. The slab is periodic in its plane, so two bonded atoms may be printed a cell apart. The minima and saddles are r²SCAN+rVV10's.", "the path's start": "Hf97 -3.63 9.32 14.73; Hf100 -1.10 6.84 14.90; Hf107 -0.59 10.91 15.15; O109 -1.62 8.92 15.55; O121 -3.82 8.87 16.83; H124 -4.57 9.12 17.39; In127 -1.93 8.81 17.82; Cl128 -2.89 8.67 19.96; Cl129 -1.07 11.09 17.78; Cl130 -0.64 6.79 17.59", "the path's end": "Hf97 -3.68 9.29 14.80; Hf100 -1.09 6.82 14.84; Hf107 -0.59 10.90 15.11; O109 -1.51 8.90 15.46; O121 -3.88 8.75 16.73; H124 -2.66 10.14 20.21; In127 -2.05 8.74 17.55; Cl128 -2.95 8.88 20.26; Cl129 -1.20 10.97 17.93; Cl130 -0.74 6.80 17.84"}, "run_times": ["search for the step's paths with the learned potential PET-MAD and D3(BJ) (130 atoms): 4,166 s on 16 vCPUs (Intel Xeon).", "first guesses at the step's saddles with the learned potential PET-MAD and D3(BJ) (130 atoms): 312 s on 16 vCPUs (Intel Xeon).", "searches for saddles and their ends with a learned potential, and not DFT, 3 runs (130 atoms): 22 to 343 s each on one shared H100.", "turning groups about their bonds, with no energies: 2 s on 4 vCPUs (Intel Xeon).", "relaxations with a learned potential, and not DFT, 2 runs (128 to 130 atoms): 30 to 35 s each on one shared H100.", "checks of the proposed structures with the learned potential PET-MAD and D3(BJ), 2 runs (130 atoms): 41 to 523 s each on 8 vCPUs (AMD EPYC).", "r²SCAN+rVV10 relaxation in VASP, with the learned potential PET-MAD choosing the steps (126 atoms): 1,140 s on 16 vCPUs (Intel Xeon).", "r²SCAN+rVV10 single point in VASP, after a rough start in RPBE, 13 runs (126 to 130 atoms): 375 to 641 s each on 32 vCPUs (AMD EPYC, Intel Xeon).", "r²SCAN+rVV10 relaxation of a molecule in VASP, with the learned potential PET-MAD choosing the steps, 2 runs (2 to 4 atoms): 68 to 84 s each on 8 vCPUs (AMD EPYC).", "r²SCAN+rVV10 single point of a molecule in VASP, after a rough start in RPBE, 2 runs (2 to 4 atoms): 98 to 103 s each on 8 vCPUs (AMD EPYC).", "r²SCAN+rVV10 search for saddles and their ends in VASP, with the learned potential PET-MAD choosing the steps (130 atoms): 20,722 s on 32 vCPUs (Intel Xeon).", "r²SCAN+rVV10 relaxation in VASP, with the learned potential PET-MAD choosing the steps, 10 runs (128 to 130 atoms): 524 to 2,334 s each on 32 vCPUs (AMD EPYC, Intel Xeon).", "search for the lowest product with the learned potential PET-MAD and D3(BJ) (130 atoms): 266 s on 16 vCPUs (Intel Xeon).", "rev-vdW-DF2 single point in VASP, after a rough start in RPBE, 5 runs (126 to 130 atoms): 381 to 922 s each on 16 vCPUs (AMD EPYC, Intel Xeon).", "RPBE single point in VASP, after a rough start in RPBE, 5 runs (126 to 130 atoms): 249 to 786 s each on 16 vCPUs (AMD EPYC, Intel Xeon).", "HSE06-D3(BJ) single point in VASP, after a rough start in RPBE, 5 runs (126 to 130 atoms): 1,432 to 4,277 s each on 32 vCPUs (AMD EPYC, Intel Xeon).", "rev-vdW-DF2 single point of a molecule in VASP, after a rough start in RPBE, 2 runs (2 to 4 atoms): 36 to 57 s each on 8 vCPUs (AMD EPYC).", "RPBE single point of a molecule in VASP, after a rough start in RPBE, 2 runs (2 to 4 atoms): 15 to 34 s each on 8 vCPUs (AMD EPYC).", "HSE06-D3(BJ) single point of a molecule in VASP, after a rough start in RPBE, 2 runs (2 to 4 atoms): 27 to 52 s each on 8 vCPUs (AMD EPYC).", "r²SCAN+rVV10 force constants by finite differences in VASP, 4 runs (126 to 130 atoms): 5,380 to 10,129 s each on 32 vCPUs (AMD EPYC).", "r²SCAN+rVV10 force constants by finite differences in VASP, 2 runs (2 to 4 atoms): 298 to 972 s each on 8 vCPUs (AMD EPYC)."]}